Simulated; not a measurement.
{"formula": "Cs2Ac2ZrSe6", "space_group": "C2/m", "property": "point defect", "of": {"defect": "Cr on Zr's site"}, "method": {"name": "DD-RSH-CAM supercell at one k-point, with the atoms held where r²SCAN+rVV10 left them after a search in PBEsol, and corrected for its size", "program": "Our DFT code for the hybrid's energies, with VASP 6.6.1 for the search and the defect's orbitals, our DFT code for the band gap and the permittivities, and pydefect 0.10.1 for the correction", "known_error": "Only four levels of V to Ni in semiconductors were checked, which were 0.5 eV from measured ones on average and up to 1.2. Those checks against measurement, and any on this hybrid's levels in the notes, took its energies from VASP, and weren't repeated with our DFT code's, which are used here."}, "notes": ["Charges from +3 to −2 were calculated, in a supercell of 55 atoms whose images lie 12.9 Å apart. There, at one mean-value k-point, away from Γ, VASP relaxed 40 defect structures with PBEsol, and then, with r²SCAN+rVV10, the best at each charge that the defect held. A relaxation stops, often at its first step in the second functional, once it is predicted to gain under 4 meV more in the first or 8 meV in the second, and that gain is counted. One that runs out of steps may have up to 50 meV left. The size correction (after Kumagai and Oba) uses a static permittivity of 6.8 to 16.9 by axis.", "Only the nearest neighbours are listed, so longer bonds may be left out.", "The remaining notes are on the crystal's structure and ground state.", "The gap in r²SCAN+rVV10 is typically 20 to 30% too narrow, by our tests.", "With spin–orbit coupling a gap in r²SCAN+rVV10 is usually too narrow, so it needn't be nearer the real one than the gap without."], "caution": "Some of these results are doubtful; see the notes after them.", "structure": {"cell": {"a": 7.598, "b": 12.943, "c": 8.81, "beta": 107.26}, "sites": [["Cs", "4g", 0, 0.174, 0], ["Ac", "4h", 0, 0.334, 0.5], ["Zr", "2c", 0, 0, 0.5], ["Se", "4i", 0.2288, 0, 0.3124], ["Se", "8j", 0.2149, 0.149, 0.6884]], "relaxed_in": "r²SCAN+rVV10", "starting_structure": "a calculated one from the Alexandria database"}, "values": {"host_band_gap_eV": 3.37, "stable_charges": [1, -1, -2], "transition_levels": [{"charges": "+1/-1", "above_valence_band_eV": 1.1, "below_conduction_band_eV": 2.27}, {"charges": "-1/-2", "above_valence_band_eV": 2.19, "below_conduction_band_eV": 1.18}]}, "ground_state": {"method": "r²SCAN+rVV10", "program": "our DFT code", "energy_above_hull_meV_per_atom": 68, "magnetic_order": "none"}, "notes_on_the_results": {"notes": ["VASP then ran DD-RSH-CAM on six of the defect's structures and on the perfect cell, with the atoms held. Those are the states that were stable in r²SCAN or might become so, with any other spin that lay lowest in PBEsol but that neither of the two could hold, and the hybrid hasn't tested any other charge. The valence-band top is the perfect cell's highest level, moved by r²SCAN's step from its k-point to the true top, and the gap of 3.4 eV is DD-RSH-CAM's by our DFT code. These values leave out spin–orbit coupling, which narrows the ground state's gap by 0.14 eV. DD-RSH-CAM's share of exact exchange falls from 100% at short range to 20% at long range, which is the inverse of the crystal's electronic permittivity, and is half way between at 0.4 Å. Where a band edge is made of d levels whose shell isn't full, DD-RSH-CAM's gap can be far too wide: by 1 to 3 eV in the monoxides from MnO to NiO (Liu et al., 2020, J. Phys.: Condens. Matter 32, 015502). In our tests it is 0.7 eV too wide in TiO₂, whose shell is empty, and in LiCoO₂, whose cobalt has no moment, it is 6.5 eV where HSE06 gives 4.2. Our DFT code then ran each of VASP's DD-RSH-CAM supercells again, with its own PAW files, starting from VASP's spins, and sought no other spin. The hybrid's energies and forces, the potentials for its size corrections and the perfect cell's levels are all our DFT code's. VASP's runs give only the shapes and heights of the defect's orbitals, which decide whether a state counts, and the atoms' shares of the spin.", "As the Fermi level rises through the gap, the defect's charge goes from +1 to −1, then −2. (+1/−1) lies 1.10 eV above the valence-band top and 2.27 eV below the conduction-band bottom. It takes more than one electron at once (negative U), and there the charge 0 lies 0.55 eV higher. (−1/−2) lies 2.19 eV above the valence-band top and 1.18 eV below the conduction-band bottom.", "Counting from the valence-band top, the study from r²SCAN+rVV10's energies, in HSE06's gap of 2.7 eV, has (+2/+1) at 0.06 eV; (+1/−1) at 0.59 eV; (−1/−2) at 2.53 eV. That puts (+2/+1) 2.62 eV, (+1/−1) 2.09 eV and (−1/−2) 0.15 eV below HSE06's conduction-band bottom.", "At a charge of +1, with three unpaired electrons and 91% of the atoms' spin on one Cr, it has 6 Se at 2.52 to 2.64 Å, where Zr had 6 Se at 2.74 Å, and lies 0.4 Å off the site, and 2 Se atoms have moved 0.7 to 0.8 Å towards the defect's site, and two Se have formed a bond of 2.42 Å. At a charge of −1, with three unpaired electrons and 90% of the atoms' spin on one Cr, it has 6 Se at 2.63 to 2.69 Å, where Zr had 6 Se at 2.74 Å. At a charge of −2, with four unpaired electrons and 98% of the atoms' spin on one Cr, it has 6 Se at 2.65 to 2.94 Å, where Zr had 6 Se at 2.74 Å.", "At a charge of +3, DD-RSH-CAM leaves a force of 1.2 eV/Å, net of any in the perfect cell, on an atom of a localised state that misses being stable by 0.32 eV, so that state might gain up to some tenths of an eV by relaxing.", "At a charge of 0 at least one starting structure didn't settle, or rearranged the whole cell, and is left out. Where Cr has a partly filled d or f shell, its levels are less sure, since its structures and spins come from semilocal functionals, and a hybrid too can misplace such a shell."]}, "run_times": {"this_property": ["Our DFT code, r²SCAN DFPT permittivity and Born charges with their ground state (11 atoms, 45 k-points, 144-point k-mesh for the field's response in a reduced basis): 6.9 min on 16 vCPUs (Intel Xeon).", "Our DFT code, RPA@r²SCAN dielectric matrix at one q-point with its ground state (11 atoms, 1 k-point, 1,726 empty bands, 150 eV screening cutoff): 46 s on 16 vCPUs (Intel Xeon).", "Our DFT code, DD-RSH-CAM single point (11 atoms, 3×3×3 k-mesh): 2.6 min on 16 vCPUs (AMD EPYC).", "Our DFT code, DD-RSH-CAM's screened stand-in single point with band energies (11 atoms, 3×3×3 k-mesh, bands at 2 k-points): 2.5 min on 32 vCPUs (Intel Xeon).", "Our DFT code, r²SCAN single point, 2 runs (11 atoms): 26 s (3×3×3 k-mesh) and 26 s (100 k-points) on 4 vCPUs.", "Our DFT code, r²SCAN single point with band energies (11 atoms, 3×3×3 k-mesh, bands at 77 k-points): 9 s on 16 vCPUs (AMD EPYC).", "Our DFT code, r²SCAN single point with band energies, 2 runs (11 atoms): 16 s (3×3×3 k-mesh, bands at 10 k-points) and 47 s (48 k-points, bands at 4 k-points) on 4 vCPUs.", "Our DFT code, HSE06 single point with band energies (11 atoms, 3×3×3 k-mesh, bands at 3 k-points): 99 s on 32 vCPUs (AMD EPYC).", "Our DFT code, r²SCAN DFPT Γ-point phonons, permittivity and Born charges with their ground state (11 atoms, 45 k-points, 144-point k-mesh for the field's response in a reduced basis): 19 min on 16 vCPUs (Intel Xeon).", "pydefect, finite-size charge corrections, 46 runs: 2 to 4 s each on 4 vCPUs, summing to 1.9 min.", "Our DFT code, DD-RSH-CAM single point of a supercell, 7 runs (55 atoms, 1 k-point): from 12 min to 2.1 h (spin-polarised) on 4 vCPUs (Intel Xeon), summing to 6.4 h.", "Its runs, timed or not, include those on the perfect crystal, and the semilocal search for the defect's structures."]}}